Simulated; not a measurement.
{"formula": "PbYCuTe3", "space_group": "Cmcm", "property": "refractive index and optical absorption", "method": {"name": "r²SCAN with spin–orbit coupling, by independent particles, with the shift that would give HSE06's gap without the coupling, and without excitons, local fields or phonons", "program": "dft", "known_error": "In our tests it missed 15 measured gaps of compounds of Tl, Pb or Bi by 0.4 eV on average, mostly too low, and eight refractive indices were 4% too high."}, "notes": ["Each transition is smeared by 0.1 eV, which limits how well an onset is placed.", "The remaining notes are on the crystal's structure and ground state.", "r²SCAN+rVV10 puts Cu's and Ag's filled d levels too high, so such a compound's gap is typically 0.6 to 1.1 eV too narrow, and can close.", "With spin–orbit coupling a gap in r²SCAN+rVV10 is usually too narrow, so it needn't be nearer the real one than the gap without."], "values": {"refractive_index_at_long_wavelengths": 3.64, "electronic_permittivity": 13.2, "refractive_index_at_589_nm": 4.4, "refractive_index_at_589_nm_by_polarisation": {"along a": 4.63, "along b": 4.52, "along c": 4.02}, "birefringence_at_long_wavelengths": 0.306, "birefringence_at_589_nm": 0.612, "abbe_number": null, "onset_of_direct_absorption_at_1_per_μm_eV": 1.4, "onset_above_band_gap_eV": 0.65, "onset_of_direct_absorption_at_10_per_μm_eV": 1.72, "direct_absorption_at_589_nm_per_μm": 30, "efficiency_of_an_ideal_solar_cell_0.5_μm_thick_by_direct_absorption_percent": 13.9}, "structure": {"cell": {"a": 4.27, "b": 14.411, "c": 11.209}, "sites": [["Pb", "4c", 0, 0.2386, 0.25], ["Y", "4a", 0, 0, 0], ["Cu", "4c", 0, 0.5299, 0.25], ["Te", "4c", 0, 0.9178, 0.25], ["Te", "8f", 0, 0.3565, 0.5663]], "relaxed_in": "r²SCAN+rVV10", "starting_structure": "a calculated one from the Open Quantum Materials Database"}, "ground_state": {"method": "r²SCAN+rVV10", "program": "dft", "energy_above_hull_meV_per_atom": 22, "magnetic_order": "none"}, "notes_on_the_results": {"notes": ["Every transition is moved up by 0.38 eV, which without the coupling would make the least direct gap 1.56 eV, as in HSE06. The coupling narrows r²SCAN's least direct gap by 0.29 eV, to 0.88 eV, which the shift makes 1.27 eV. It narrows r²SCAN's band gap by 0.35 eV, and the same change turns the 1.10 eV in HSE06 into 0.74 eV.", "The polarisations' onsets lie close together: their spread, from where one reaches 1 per μm to where all do, is 0.06 eV.", "Up to 8 eV, the mean ε₂, smoothed by 0.1 eV, has a peak of 17 at 2.9 eV.", "Light of 589 nm lies above the direct gap, so the index there is the real part of a complex one, which we haven't tested and which can change fast with the wavelength. The mean index doesn't rise from 656 nm to 486, where it is 4.72 and 4.22, so it has no Abbe number.", "Sunlight (AM1.5G) offers 58.1 mA/cm² above the band gap of 0.74 eV, of which a film 500 nm thick on a mirror, with no reflection at its front, absorbs 33.6 by direct transitions. With only the radiative loss of a perfect absorber with that gap, a film's efficiency would be 13.9%. With so indirect a gap a real film also absorbs with a phonon's help, as silicon does, and could be far more efficient.", "Without the coupling, by the same functional and shift, absorption would reach 1 per μm at 1.76 eV, which is 0.66 eV above its band gap of 1.10 eV; the spread between polarisations would be 0.24 eV; at 589 nm the absorption would be 5.2 per μm and the index 4.52; a film's efficiency would be 15.8%."]}, "run_times": {"this_property": ["r²SCAN single point, 2 runs (12 atoms): 6 s (24 k-points) and 10 s (108 k-points) on 4 vCPUs (AMD EPYC).", "r²SCAN single point with band energies (12 atoms, 80 k-points, bands at 100 k-points): 16 s on 16 vCPUs (Intel Xeon).", "r²SCAN single point with band energies (12 atoms, 80 k-points, bands at 19 k-points): 10 s on 4 vCPUs (AMD EPYC).", "HSE06 single point with band energies (12 atoms, 81 k-points, bands at 5 k-points): 69 s on 16 vCPUs (Intel Xeon).", "HSE06 single point (12 atoms, 81 k-points): 49 s on 16 vCPUs (Intel Xeon).", "r²SCAN+SOC single point with band energies (12 atoms, 81 k-points, with a search for the band edges over many further k-points): 14 s on 16 vCPUs (AMD EPYC).", "r²SCAN+SOC ground state and band symmetries (12 atoms, 144 k-points): 2.5 min on 16 vCPUs (Intel Xeon).", "r²SCAN+SOC single point with independent-particle optics (12 atoms, 192 k-points, 1,536-point k-mesh for the optics, 328 bands): 15 min on 16 vCPUs (Intel Xeon).", "r²SCAN single point with independent-particle optics (12 atoms, 192 k-points, 1,536-point k-mesh for the optics, 164 bands): 69 s on 16 vCPUs (Intel Xeon).", "r²SCAN single point with independent-particle optics (12 atoms, 96 k-points, 164 bands, k·p interpolation between the k-points): 65 s on 4 vCPUs (AMD EPYC).", "Together these used 5.8 vCPU-hours."]}}